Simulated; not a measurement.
{"formula": "Na2BaCoV2O8", "space_group": "P-3", "property": "dielectric response", "method": {"name": "r²SCAN+U (U = 2.3 eV on Co and 1 eV on V) finite displacements for the vibrations and the Born charges, by forces and Berry phases, and HSE06 perturbation theory for the electronic permittivity, at 0 K, in its magnetic order and averaged over that order's domains", "program": "dft", "known_error": "In our tests of this method on magnetic insulators in which HSE06 gave a value, most of them with a U, the electronic permittivity was typically 5% from the measured one (12 crystals, whose mean errors reached 10%), and the static one typically 7% (15, many measured at room temperature, whose mean errors reached 21%)."}, "notes": ["Perturbation theory here doesn't take r²SCAN with spin, so the electronic permittivity is HSE06's, on the same structure.", "The indices and the reflectance, at normal incidence, hold well below the gap and above the vibrations, and the polarisability is by Clausius and Mossotti's relation. A single permittivity is a mean over directions, and the single index and the reflectance follow from the mean electronic permittivity. The principal indices are listed lowest first, and the birefringence is their spread.", "Tensors have x along a and y in the plane of a and b, and a Born tensor is that of the atom at its site's listed position, with a row for each direction of the field. An element's sites are numbered in the structure's order.", "The listed frequencies are harmonic, at Γ and transverse, with each degenerate set given once. Stability away from Γ wasn't calculated.", "The remaining notes are on the crystal's structure and ground state.", "In our tests on oxides, the gap in r²SCAN with a U missed measured ones by 0.5 eV on average, and was about as often too wide as too narrow.", "r²SCAN+U can choose the wrong magnetic order, or give one to a crystal that really has none.", "With a U, an order of the d orbitals can distort a crystal far more than it really does."], "caution": "The crystal's structure or ground state is in some doubt; see the notes after the results.", "values": {"static_permittivity": 11.6, "electronic_permittivity": 3.52, "ionic_permittivity": 8.06, "refractive_index": 1.88, "principal_refractive_indices": [1.854, 1.889, 1.889], "birefringence": 0.035, "reflectance_below_the_gap": 0.093, "electronic_polarisability_Å3_per_formula_unit": 20.3, "static_permittivity_tensor": [[13.2, 0, 0], [0, 13.2, 0], [0, 0, 8.36]], "electronic_permittivity_tensor": [[3.57, 0, 0], [0, 3.57, 0], [0, 0, 3.44]], "born_charges_e": [{"site": "Na", "mean": 1.16, "tensor": [[1.08, -0.08, 0], [0.08, 1.08, 0], [0, 0, 1.32]]}, {"site": "Ba", "mean": 2.73, "tensor": [[2.8, 0.13, 0], [-0.13, 2.8, 0], [0, 0, 2.61]]}, {"site": "Co", "mean": 2.73, "tensor": [[2.77, 0.39, 0], [-0.39, 2.77, 0], [0, 0, 2.65]]}, {"site": "V", "mean": 3.45, "tensor": [[3.57, -0.31, 0], [0.31, 3.57, 0], [0, 0, 3.22]]}, {"site": "O1", "mean": -1.65, "tensor": [[-1.05, 0.01, 0], [-0.01, -1.05, 0], [0, 0, -2.85]]}, {"site": "O2", "mean": -1.9, "tensor": [[-1.03, -0.28, -0.09], [-0.36, -3.23, -0.75], [-0.1, -0.64, -1.44]]}], "infrared_active_frequencies_cm-1": [65, 142, 153, 176, 185, 203, 219, 264, 339, 385, 395, 803, 846, 889], "permittivity_that_each_adds": [3.23, 0.27, 0.01, 0.5, 1.16, 0.19, 1.23, 0.36, 0.02, 0.1, 0.07, 0.69, 0.15, 0.08], "other_optical_frequencies_cm-1": [96, 140, 170, 183, 201, 241, 350, 399, 403, 775, 872, 905], "highest_polar_longitudinal_frequency_cm-1": 953}, "structure": {"cell": {"a": 5.519, "c": 7.058}, "sites": [["Na", "2d", "1/3", "2/3", 0.3329], ["Ba", "1a", 0, 0, 0], ["Co", "1b", 0, 0, 0.5], ["V", "2d", "1/3", "2/3", 0.7634], ["O", "2d", "1/3", "2/3", 0.002], ["O", "6g", 0.1017, 0.3381, 0.6792]], "relaxed_in": "r²SCAN+U (U = 2.3 eV on Co and 1 eV on V)", "starting_structure": "a measured one from the Crystallography Open Database"}, "ground_state": {"method": "r²SCAN+U", "program": "dft", "energy_above_hull_meV_per_atom": 0, "magnetic_order": "ferromagnetic", "kind_of_order_is_decided_in_this_method": false}, "notes_on_the_results": {"notes": ["Of the 8.06 that the ions add to the mean permittivity, 3.23 comes from the vibration at 65 cm⁻¹ (kinetic energy 58% Ba and 30% O), 1.23 from that at 219 cm⁻¹ (68% Co and 23% O) and 1.16 from that at 185 cm⁻¹ (84% Na and 10% O). The polar vibrations' mean frequency, weighted by what each adds and taken over inverse squares, is 97 cm⁻¹.", "The lowest optical vibration's kinetic energy is 58% Ba and 30% O, and the highest one's 67% O and 33% V.", "The structure's symmetry forbids piezoelectricity.", "For comparison, the crystal was relaxed again and calculated wholly in PBEsol, with a U of 3.32 eV on Co and 2.4 eV on V. Its volume there is 1.1% smaller. Its gap on the k-mesh is then 2.38 eV. That gives a mean electronic permittivity of 4.05 and a static one of 15.2, with the lowest vibration at 51 cm⁻¹. That relaxation, and any run in PBEsol with phonons or Berry phases, count in this record's times, but not in its values.", "The remaining notes are on the crystal's structure and ground state.", "The crystal's relaxation began in space group P-3m1 with 14 atoms in the primitive cell, and didn't keep that symmetry.", "The magnetic order is undecided, since the lowest states are too close to rank with confidence.", "The gap depends on the order: in r²SCAN+U and on the same k-points, another state, with opposed spins and no net moment, has a gap that is 0.06 eV wider."]}, "run_times": {"this_property": ["r²SCAN+U finite-difference Γ-point phonons with their ground state (14 atoms, 48 k-points, spin-polarised): 9.5 min on 16 vCPUs (Intel Xeon).", "r²SCAN+U single point with Berry-phase polarisation, 43 runs (14 atoms, 4×4×4 k-mesh, spin-polarised): 10 to 41 s each on 16 vCPUs, summing to 17 min.", "HSE06 single point (14 atoms, 18 k-points, spin-polarised): 3.8 min on 16 vCPUs (Intel Xeon).", "HSE06 DFPT permittivity and Born charges with their ground state (14 atoms, 18 k-points, further k-points of its own for the field's response, spin-polarised): 4.1 min on 16 vCPUs (Intel Xeon).", "PBEsol+U single point, 4 runs (14 atoms, 48 k-points, spin-polarised): from 12 s (light settings) to 28 s on 4 vCPUs, summing to 79 s.", "PBEsol+U search for the lowest filling of the orbitals, 2 runs (14 atoms, 18 k-points, spin-polarised, light settings): 15 to 99 s each on 4 vCPUs (Intel Xeon).", "PBEsol+U relaxation, 2 runs (14 atoms, spin-polarised): 9 s (48 k-points, 7 steps) and 27 s (245 k-points, 2 steps) on 16 vCPUs (AMD EPYC).", "PBEsol+U single point with band energies, 3 runs (14 atoms, 245 k-points, spin-polarised): from 15 s (bands at 34 k-points) to 29 s (bands at 201 k-points) on 16 vCPUs (AMD EPYC), summing to 66 s.", "PBEsol+U DFPT Γ-point phonons, permittivity and Born charges with their ground state (14 atoms, 80 k-points, spin-polarised): 22 min on 16 vCPUs (Intel Xeon).", "Together these used 16 vCPU-hours."]}}